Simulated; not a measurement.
{"formula": "KAuBr2", "space_group": "R-3m", "property": "relaxed structure and formation energy", "method": {"name": "r²SCAN+rVV10", "program": "our DFT code"}, "notes": ["A learned potential took the relaxation's first steps, and DFT finished it. No distortion of lower symmetry was looked for, except any that an order of spins or orbitals brings, so the crystal may be unstable against one.", "The values with spin–orbit coupling rest on a further run, with no atom moved. All the others leave it out. In our tests on six compounds, our DFT code and VASP differed by 0.01 eV per atom on average in the coupling's effect on the formation energy.", "The hull is built from a list of measured and predicted phases of these elements, in the same method. Most of those were relaxed by a learned potential and then loosely by DFT, which in a few left the potential's cell as it was.", "In our tests the cohesive energies of 22 transition metals missed by 0.4 eV per atom on average, and a compound carries its elements' errors in proportion.", "The formation energy is relative to bcc K, fcc Au and solid Br₂.", "Our list of phases has no other structure of this formula, so none was compared.", "In our tests on compounds of Rh, Ir, Pd, Pt or Au with oxygen or a halogen, the gap in r²SCAN+rVV10 was typically 30 to 50% narrower than HSE06's, which may itself be too wide.", "With spin–orbit coupling a gap in r²SCAN+rVV10 is usually too narrow, so it needn't be nearer the real one than the gap without."], "values": {"formation_energy_eV_per_atom": -0.928, "energy_above_hull_meV_per_atom": 153, "cohesive_energy_eV_per_atom": 2.85, "band_gap_eV": 3.49, "gap_is_direct": false, "least_direct_gap_eV": 3.83, "density_g_per_cm3": 3.92, "volume_Å3_per_atom": 41.94, "magnetic_order": "none", "formation_energy_with_spin_orbit_eV_per_atom": -0.906, "band_gap_with_spin_orbit_eV": 3.17, "least_direct_gap_with_spin_orbit_eV": 3.48, "dimensions_of_bonding": 3, "is_polar": false, "nearest_neighbours_Å": {"Au–Br": 2.39, "K–Br": 3.24}, "neighbours": {"K": "6 Br at 3.24 Å [KBr₆ octahedron, angles 79 to 101°]", "Au": "2 Br at 2.39 Å (180° apart)", "Br": "1 Au at 2.39 Å and 3 K at 3.24 Å"}, "lowest_mixture_of_other_formulas": [{"formula": "KAuBr3", "space_group": "P2_1/c", "share_of_atoms": 0.625, "formation_energy_eV_per_atom": -0.938, "structure_is_by_analogy": true}, {"formula": "KBr", "space_group": "Fm-3m", "share_of_atoms": 0.25, "formation_energy_eV_per_atom": -1.979, "structure_is_from": "the Materials Project"}, {"formula": "Au", "share_of_atoms": 0.125}], "energy_above_that_mixture_meV_per_atom": 153}, "structure": {"cell": {"a": 5.004, "c": 23.204}, "sites": [["K", "3a", 0, 0, 0], ["Au", "3b", 0, 0, 0.5], ["Br", "6c", 0, 0, 0.3968]], "relaxed_in": "r²SCAN+rVV10", "before_relaxation": {"source": "a calculated one from the Alexandria database", "space_group": "R-3m", "cell": {"a": 5.302, "c": 22.82}, "sites": [["K", "3a", 0, 0, 0], ["Au", "3b", 0, 0, 0.5], ["Br", "6c", 0, 0, 0.3939]]}}, "notes_on_the_results": {"notes": ["No moments survive from a start with parallel spins.", "The band gap is indirect, from the zone-boundary point k = (0, 0, 1.5) to Γ. The least direct gap lies at Γ. Here k is in the reciprocal axes of the conventional cell."], "on_the_method": {"known_error": "On compounds with a large volume per atom in our tests, it missed measured formation enthalpies by 0.06 eV per atom and volumes by 1.7% on average. Its competing phases and elements may have used any of our builds. Put on one zero, their energies agreed within 0.13 meV per atom in nine of ten, but about one magnetic run in fifty ended in another state."}}, "run_times": {"relaxation_and_ground_state": ["The learned potential PET-MAD, first guess at the structure, which DFT may not use (4 atoms): 9 s on 4 vCPUs (AMD EPYC).", "Our DFT code, r²SCAN+rVV10 single point, 2 runs (4 atoms): 4 s (32 k-points) and 6 s (64 k-points, spin-polarised) on 4 vCPUs (Intel Xeon).", "Our DFT code, r²SCAN+rVV10 relaxation, 2 runs (4 atoms): 8 s (64 k-points, 6 steps) and 8 s (256 k-points, 2 steps) on 4 vCPUs (Intel Xeon).", "Our DFT code, r²SCAN+rVV10 single point with band energies, 2 runs (4 atoms, 64 k-points): 4 s (bands at 17 k-points) and 6 s (bands at 50 k-points) on 4 vCPUs (Intel Xeon).", "Our DFT code, r²SCAN+rVV10+SOC single point with band energies (4 atoms, 32 k-points, bands at 10 k-points): 8 s on 4 vCPUs (Intel Xeon).", "Our DFT code, r²SCAN+rVV10+SOC single point with band energies (4 atoms, 32 k-points, with a search for the band edges over many further k-points): 5 s on 16 vCPUs (Intel Xeon).", "Together these used 4.9 vCPU-minutes."]}}